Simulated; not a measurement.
{"material": "amorphous SiO₂/largely crystalline HfO₂ with an oxide layer of 75% Mo and 25% Ta", "family": "dipole layers between amorphous silica and largely crystalline hafnia", "design": {"dopant": "Ta", "codopant": "Mo", "share": 75}, "added_cations_1e14_per_cm2": {"Mo": 5.44, "Ta": 1.81}, "method": "Learned potentials made this structure. NEP89 quenched the two films, and PET-MAD relaxed them, and then, with every mass set to 25 u, melted the middle of the stack at 5000 K, held it at 3200 K for 4.5 ps, cooled it to 1400 K in 9 ps and then to 100 K, and relaxed it. r²SCAN at 500 eV (PAW, Γ point, dipole correction) then relaxed it for up to 12 steps, towards 0.12 eV/Å. Atoms tagged 0 stayed where the potentials put them, and those tagged 2 moved as one body. The undoped stacks' and crystalline oxides' values were calculated beforehand in the DFT code, with the same PAW files. A threshold shift is the vacuum step of a blank, which is the same stack with a layer of HfO₂, less this stack's.", "check_against_measurements": "This method missed its check: for six elements, differences between mean shifts were 0.32 V off, where 0.25 was allowed and predicting no change gives 0.44. That supports a large change's direction, and not its size. The other quantities are unchecked. No measured shift was compared for Mo.", "limits": "There is no silicon channel, gate metal or fixed charge, and the layer was put at the interface by hand. The potentials have no explicit long-range electrostatics. PET-MAD's energies favour large dipoles more than r²SCAN's do, so it probably exaggerates differences between layers. The slab's free faces can set its gap. The melt's height is fixed by an assumed volume for each oxide, which the added thickness mostly repeats.", "note": "This is one small glass. Its step scatters from glass to glass by 0.6 to 1.2 V, depending on the layer, so only the mean of many is a prediction. A state's shares are as the DFT code divides it among the atoms, and another division would give other shares.", "zero_of_the_shifts": "The blank only adds HfO₂ to HfO₂, which should shift nothing, yet its vacuum step lies 0.26 ± 0.05 V from that of the stack with no layer, for an unknown cause. So the zero of these shifts is unsure by about that much, and those from the blank were mostly more negative than the measured ones.", "threshold_shift_of_all_cells_V": {"mean": -0.42, "standard_error": 0.08, "cells": 127, "mean_from_the_stack_with_no_layer": -0.156}, "r2SCAN": {"vacuum_step_hafnia_less_silica_eV": -1.385, "slab_gap_eV": 2.343, "highest_filled_state_shares": {"O": 0.95, "Si": 0.0, "Hf": 0.04, "Mo": 0.0, "Ta": 0.0}, "lowest_empty_state_shares": {"O": 0.37, "Si": 0.02, "Hf": 0.0, "Mo": 0.57, "Ta": 0.04}, "threshold_shift_V": -0.038, "largest_force_left_eV_per_angstrom": 0.21, "dopants": {"Mo": {"effective_coordination_number": 4.08, "oxygen_bond_angstrom": 1.792, "share_of_its_oxygens_on_Si": 0.21, "share_of_its_oxygens_on_Hf": 0.29}, "Ta": {"effective_coordination_number": 5.94, "oxygen_bond_angstrom": 1.997, "share_of_its_oxygens_on_Si": 0.0, "share_of_its_oxygens_on_Hf": 0.83}}, "Si_O_Si_bridges": 45, "oxygens_on_one_Si": 6, "O_O_bonds": 0}, "structure_from_the_learned_potentials": {"cell_angstrom": [10.5, 10.5, 31.0], "elements": "O O Si O O O O O O Si Si O Si Si Si O O O Si O O O Si O O O Si Si O O Si O O O Si O Si O O Si O O O O O Si O Si O Si Si O O Si Si Si O O O O O Si O O O O Si Si O O O O Hf Hf O Hf O O Hf O Hf O O Hf Hf O Hf O Hf O O O O O O Hf O O O O O Hf O Hf O O Hf Hf O O Hf O O O O O O O O O Hf O O O O Hf O O Hf Hf Hf O O Hf O Hf Hf O O O O O Hf O Mo O Mo O Mo O Mo O Mo O O O Mo O O O O O O O O Ta O Ta O O O O O O O", "tags": "1000010001111101010001000001111010010001110111011001110010010001001010101112121211112221212222111111221111212121222121221211221211112222222211221111111111111111111111111111111", "positions_angstrom": [[5.401, 4.553, 10.419], [2.27, 1.735, 8.648], [4.449, 5.534, 6.451], [8.019, 7.15, 5.458], [8.524, 3.012, 6.683], [0.251, 4.696, 10.761], [5.318, 6.712, 5.71], [0.569, 9.319, 8.898], [6.514, 10.289, 7.948], [2.885, 0.759, 9.818], [0.335, 7.732, 12.335], [5.768, 8.455, 9.895], [9.056, 3.188, 13.281], [1.674, 0.048, 12.382], [6.81, 8.898, 8.766], [7.758, 2.355, 13.752], [5.598, 1.404, 6.085], [8.321, 9.062, 9.395], [6.651, 0.181, 6.35], [6.735, 7.722, 7.656], [9.37, 0.597, 8.102], [3.239, 10.342, 12.806], [8.494, 4.187, 7.795], [1.124, 5.967, 8.574], [9.398, 8.479, 7.149], [2.342, 7.92, 7.427], [1.857, 1.486, 7.06], [9.378, 3.928, 10.485], [4.268, 0.97, 10.673], [1.617, 7.021, 13.051], [6.179, 2.771, 13.679], [7.057, 4.287, 8.496], [3.656, 5.797, 13.658], [2.818, 5.676, 6.357], [5.484, 4.293, 8.84], [8.833, 4.79, 13.46], [4.62, 2.615, 6.583], [8.17, 0.663, 5.914], [8.886, 5.684, 7.379], [5.48, 8.059, 11.435], [0.666, 9.303, 12.369], [6.347, 6.688, 11.755], [1.88, 10.378, 6.829], [3.948, 7.668, 11.77], [9.356, 2.816, 11.703], [1.118, 5.92, 10.202], [4.791, 5.529, 8.046], [2.984, 6.503, 12.335], [5.651, 9.531, 12.167], [1.972, 9.331, 8.062], [1.638, 6.504, 7.107], [8.022, 4.803, 10.83], [1.014, 1.058, 13.444], [6.535, 5.07, 11.488], [9.27, 1.555, 6.779], [6.573, 7.714, 6.036], [0.394, 7.26, 10.774], [0.367, 1.914, 6.502], [4.869, 4.063, 5.851], [5.352, 1.553, 12.984], [4.868, 2.918, 8.185], [9.285, 6.987, 6.497], [3.149, 9.836, 9.054], [6.184, 4.152, 12.788], [9.59, 3.572, 8.823], [6.321, 9.27, 5.564], [4.66, 0.346, 12.16], [9.541, 9.507, 8.405], [1.689, 0.716, 10.911], [3.066, 2.214, 6.263], [2.552, 5.714, 10.968], [0.346, 6.641, 6.105], [4.981, 4.311, 21.417], [8.534, 4.33, 21.386], [1.531, 7.93, 20.041], [3.234, 0.713, 24.005], [7.776, 0.103, 19.63], [8.484, 9.804, 23.526], [5.002, 9.555, 21.452], [6.732, 7.399, 25.539], [6.299, 9.85, 18.235], [8.422, 5.834, 19.963], [3.253, 8.498, 21.711], [8.455, 9.807, 21.393], [10.233, 5.96, 24.016], [3.23, 4.586, 25.49], [8.487, 3.296, 25.112], [4.994, 0.352, 19.876], [4.985, 8.547, 25.11], [9.834, 8.414, 20.939], [1.485, 7.076, 23.724], [4.982, 1.831, 23.719], [4.984, 7.078, 23.721], [3.232, 9.836, 25.473], [10.202, 3.237, 21.425], [6.647, 6.93, 20.11], [7.083, 6.647, 14.573], [6.265, 1.549, 17.974], [7.372, 8.123, 18.567], [6.784, 3.223, 21.583], [10.232, 7.398, 25.539], [3.234, 5.959, 24.016], [10.184, 0.28, 21.903], [1.416, 4.171, 21.381], [8.906, 5.307, 16.114], [10.381, 5.733, 21.77], [6.733, 5.963, 24.013], [6.671, 1.803, 20.104], [10.238, 2.146, 25.532], [7.538, 9.772, 16.712], [8.484, 8.55, 25.111], [3.243, 5.698, 21.87], [8.489, 4.555, 23.533], [1.488, 1.83, 23.714], [1.479, 9.802, 23.526], [6.667, 5.722, 21.878], [6.736, 9.842, 25.482], [4.927, 8.24, 19.734], [4.989, 9.803, 23.527], [10.238, 4.588, 25.49], [1.255, 9.486, 21.368], [3.234, 2.143, 25.539], [6.7, 0.541, 21.882], [8.859, 2.644, 16.88], [4.979, 4.552, 23.533], [4.983, 3.295, 25.114], [3.175, 3.096, 21.624], [6.734, 4.589, 25.484], [5.458, 3.155, 17.141], [3.306, 7.015, 20.326], [10.4, 6.708, 19.879], [3.513, 0.587, 21.892], [8.482, 7.079, 23.722], [10.236, 0.711, 24.006], [6.734, 2.149, 25.535], [1.484, 8.546, 25.11], [6.734, 0.713, 24.007], [3.236, 7.396, 25.542], [10.233, 9.84, 25.481], [8.485, 1.83, 23.719], [6.842, 4.49, 17.611], [3.018, 8.101, 15.457], [1.486, 3.295, 25.112], [1.484, 4.551, 23.531], [3.279, 6.409, 15.448], [9.796, 7.362, 18.14], [1.34, 2.16, 14.92], [2.162, 0.564, 15.654], [3.074, 10.252, 17.038], [3.642, 3.866, 17.593], [8.71, 6.296, 14.609], [6.837, 8.445, 21.446], [8.647, 4.011, 17.799], [1.771, 5.492, 19.643], [2.227, 9.075, 17.878], [3.306, 1.158, 18.112], [9.003, 8.701, 17.148], [10.303, 4.633, 18.343], [1.905, 2.975, 19.522], [5.619, 2.982, 15.193], [1.821, 0.344, 20.089], [9.506, 7.282, 13.108], [2.599, 3.102, 14.365], [8.206, 3.178, 19.473], [9.355, 7.918, 15.558], [3.254, 1.598, 20.227], [4.976, 5.7, 19.914], [1.839, 4.146, 17.941], [1.993, 5.627, 16.549], [4.719, 6.144, 16.289], [4.777, 9.694, 16.886], [10.257, 2.959, 14.366], [10.118, 9.934, 17.396], [1.19, 2.859, 16.684], [4.904, 2.88, 19.856]]}, "structure_after_r2SCAN": {"cell_angstrom": [10.5, 10.5, 31.0], "elements": "O O Si O O O O O O Si Si O Si Si Si O O O Si O O O Si O O O Si Si O O Si O O O Si O Si O O Si O O O O O Si O Si O Si Si O O Si Si Si O O O O O Si O O O O Si Si O O O O Hf Hf O Hf O O Hf O Hf O O Hf Hf O Hf O Hf O O O O O O Hf O O O O O Hf O Hf O O Hf Hf O O Hf O O O O O O O O O Hf O O O O Hf O O Hf Hf Hf O O Hf O Hf Hf O O O O O Hf O Mo O Mo O Mo O Mo O Mo O O O Mo O O O O O O O O Ta O Ta O O O O O O O", "tags": "1000010001111101010001000001111010010001110111011001110010010001001010101112121211112221212222111111221111212121222121221211221211112222222211221111111111111111111111111111111", "positions_angstrom": [[5.404, 4.57, 10.413], [2.27, 1.735, 8.648], [4.449, 5.534, 6.451], [8.019, 7.15, 5.458], [8.524, 3.012, 6.683], [0.202, 4.87, 10.764], [5.318, 6.712, 5.71], [0.569, 9.319, 8.898], [6.514, 10.289, 7.948], [2.929, 0.772, 9.805], [0.512, 7.812, 12.236], [5.741, 8.472, 9.857], [9.157, 3.316, 13.198], [1.794, 0.132, 12.408], [6.81, 8.898, 8.766], [7.925, 2.432, 13.741], [5.598, 1.404, 6.085], [8.321, 9.056, 9.395], [6.651, 0.181, 6.35], [6.735, 7.722, 7.656], [9.37, 0.597, 8.102], [3.363, 10.445, 12.783], [8.494, 4.187, 7.795], [1.124, 5.967, 8.574], [9.398, 8.479, 7.149], [2.342, 7.92, 7.427], [1.857, 1.486, 7.06], [9.386, 4.025, 10.441], [4.345, 0.986, 10.61], [1.679, 6.989, 13.034], [6.332, 2.796, 13.611], [7.057, 4.287, 8.496], [3.904, 6.053, 13.62], [2.818, 5.676, 6.357], [5.484, 4.293, 8.84], [8.818, 4.904, 13.395], [4.62, 2.615, 6.583], [8.17, 0.663, 5.914], [8.886, 5.684, 7.379], [5.471, 8.092, 11.394], [0.829, 9.356, 12.428], [6.32, 6.721, 11.738], [1.88, 10.378, 6.829], [3.91, 7.75, 11.64], [9.382, 2.905, 11.629], [1.221, 5.954, 10.189], [4.791, 5.529, 8.046], [3.066, 6.534, 12.294], [5.708, 9.54, 12.131], [1.972, 9.331, 8.062], [1.638, 6.504, 7.107], [8.032, 4.904, 10.77], [1.1, 1.105, 13.484], [6.553, 5.116, 11.447], [9.27, 1.555, 6.779], [6.573, 7.714, 6.036], [0.706, 7.406, 10.684], [0.367, 1.914, 6.502], [4.869, 4.063, 5.851], [5.546, 1.574, 12.883], [4.868, 2.918, 8.185], [9.285, 6.987, 6.497], [3.149, 9.836, 9.054], [6.283, 4.178, 12.74], [9.59, 3.572, 8.823], [6.321, 9.27, 5.564], [4.774, 0.394, 12.097], [9.541, 9.507, 8.405], [1.763, 0.775, 10.929], [3.066, 2.214, 6.263], [2.626, 5.646, 10.986], [0.346, 6.641, 6.105], [5.709, 4.675, 20.948], [9.23, 4.683, 20.925], [2.258, 8.304, 19.53], [3.953, 1.058, 23.532], [8.486, 0.381, 19.178], [9.203, 10.15, 23.053], [5.712, 9.897, 20.997], [7.452, 7.745, 25.067], [6.934, 10.154, 17.787], [9.1, 6.203, 19.48], [3.966, 8.834, 21.251], [9.19, 10.106, 20.932], [10.953, 6.306, 23.543], [3.949, 4.932, 25.017], [9.206, 3.641, 24.64], [5.66, 0.719, 19.456], [5.704, 8.893, 24.638], [10.577, 8.737, 20.514], [2.204, 7.422, 23.251], [5.702, 2.177, 23.247], [5.703, 7.424, 23.249], [3.951, 10.182, 25.0], [10.903, 3.591, 21.03], [7.348, 7.285, 19.619], [7.317, 6.946, 14.527], [6.997, 1.791, 17.605], [8.036, 8.442, 18.063], [7.461, 3.557, 21.147], [10.951, 7.744, 25.066], [3.953, 6.305, 23.544], [10.91, 0.616, 21.42], [2.106, 4.524, 20.948], [9.387, 5.668, 15.903], [11.077, 6.087, 21.282], [7.452, 6.308, 23.54], [7.414, 2.102, 19.672], [10.957, 2.492, 25.06], [8.138, 10.111, 16.224], [9.203, 8.896, 24.638], [3.958, 6.048, 21.405], [9.208, 4.9, 23.06], [2.207, 2.176, 23.241], [2.198, 10.148, 23.053], [7.383, 6.062, 21.403], [7.455, 10.188, 25.01], [5.626, 8.626, 19.258], [5.708, 10.149, 23.054], [10.958, 4.934, 25.018], [1.986, 9.847, 20.882], [3.953, 2.488, 25.067], [7.42, 0.868, 21.419], [9.513, 2.991, 16.548], [5.698, 4.898, 23.061], [5.702, 3.641, 24.642], [3.916, 3.441, 21.145], [7.453, 4.935, 25.012], [5.872, 3.344, 17.036], [4.011, 7.373, 19.862], [11.101, 7.06, 19.369], [4.181, 0.916, 21.434], [9.202, 7.425, 23.249], [10.955, 1.057, 23.534], [7.453, 2.494, 25.063], [2.203, 8.892, 24.638], [7.453, 1.059, 23.535], [3.955, 7.742, 25.069], [10.952, 10.186, 25.008], [9.204, 2.176, 23.247], [7.381, 4.66, 17.284], [3.275, 8.638, 15.08], [2.206, 3.64, 24.639], [2.203, 4.896, 23.058], [3.627, 6.971, 15.29], [10.546, 7.991, 17.729], [1.689, 2.555, 14.516], [2.942, 1.211, 15.193], [3.751, 10.805, 16.546], [4.188, 4.457, 17.209], [8.918, 6.52, 14.354], [7.541, 8.778, 20.975], [9.222, 4.371, 17.424], [2.448, 5.854, 19.237], [2.753, 9.808, 17.436], [4.152, 1.739, 17.624], [9.652, 9.116, 16.586], [10.89, 5.054, 18.028], [2.542, 3.323, 19.102], [5.752, 3.023, 15.097], [2.54, 0.722, 19.59], [9.565, 7.345, 12.75], [2.722, 3.432, 13.538], [8.924, 3.495, 19.117], [9.815, 8.122, 15.089], [3.956, 1.96, 19.783], [5.683, 6.07, 19.459], [2.397, 4.55, 17.585], [2.364, 6.191, 16.376], [5.049, 6.945, 16.189], [5.375, 10.053, 16.444], [10.51, 3.233, 14.09], [10.768, 10.367, 16.474], [1.763, 3.345, 16.215], [5.636, 3.263, 19.318]]}, "run_times": ["melt and quench of 2 cells with the learned potential PET-MAD, 64 runs (175 atoms): 2,414 to 6,155 s each on 4 vCPUs (AMD EPYC, Intel Xeon).", "r²SCAN relaxation, 128 runs (175 atoms): 132 to 1,248 s each on 16 vCPUs (AMD EPYC, Intel Xeon).", "HSE06 single point, 4 runs (175 atoms): 655 to 1,782 s each on 16 vCPUs (AMD EPYC, Intel Xeon)."]}